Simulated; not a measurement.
{"formula": "Rb6AlS4", "space_group": "P6_3mc", "property": "magnetic ground state among collinear orders", "method": {"name": "r²SCAN+rVV10", "program": "dft", "known_error": "On insulators without a U in our tests, it told rightly whether a magnet has a net moment or is an antiferromagnet in 124 of 135, missed measured ordered moments by 0.4 μB on average, and gave an order to 9 of 22 that really have none. Its competing phases and elements may have used any of our builds. Put on one zero, their energies agreed within 0.13 meV per atom in nine of ten, but about one magnetic run in fifty ended in another state."}, "notes": ["The moments are spins alone, and a site's is that within a sphere whose radius is about 0.4 of its atom's shortest bond.", "A label such as Rb1 counts that element's sites, in the structure's order."], "caution": "Some of these results are doubtful; see the notes after them.", "structure": {"cell": {"a": 10.324, "c": 7.821}, "sites": [["Rb", "6c", 0.1356, 0.8644, 0], ["Rb", "6c", 0.4703, 0.5297, 0.3059], ["Al", "2b", "1/3", "2/3", 0.7016], ["S", "2b", "1/3", "2/3", -0.0033], ["S", "6c", 0.2121, 0.7879, 0.6081]], "relaxed_in": "r²SCAN+rVV10", "starting_structure": "a calculated one from the Alexandria database"}, "values": {"magnetic_order": "antiferromagnetic", "kind_of_order_is_decided_in_this_method": true, "net_moment_μB_per_formula_unit": 0.0, "site_moments_μB": {"Rb1": [0.01, -0.01]}, "list_of_orders": [{"order": "the ground state's order (spins opposed in all of the Rb1–Rb1 pairs at 4.60 Å and 2/3 at 6.12 Å)", "energy_meV_per_magnetic_atom": -29}, {"order": "spins opposed in all of the Rb1–Rb1 pairs at 4.60 Å and none at 6.12 Å", "energy_meV_per_magnetic_atom": -29}, {"order": "spins opposed in 2/3 of the Rb1–Rb1 pairs at 6.12 Å", "energy_meV_per_magnetic_atom": -13.2}, {"order": "an opposed order", "energy_meV_per_magnetic_atom": -12.4}, {"order": "parallel spins", "energy_meV_per_magnetic_atom": 0}]}, "ground_state": {"method": "r²SCAN+rVV10", "program": "dft", "energy_above_hull_meV_per_atom": 0}, "notes_on_the_results": {"notes": ["By their coarse meshes of k-points, the list's energies can be several meV off.", "Spins are parallel out to 4.20 Å, and opposed in all of the Rb1–Rb1 pairs at 4.60 Å and in 2/3 at 6.12 Å. Each spin is spread over several atoms or lies between them. The spin density's absolute value adds up to 0.70 μB per formula unit, and the moments within atomic spheres, without their signs, to 0.03. The state that counts as parallel spins has a net moment of 0.64 μB per formula unit.", "This is the lowest state found from 14 collinear starts. The list's distances and energies, per magnetic atom, are from rougher runs with fewer k-points, on the structure relaxed from parallel spins. With the full k-points, and relaxed only where that promised a gain, this state lies 30 meV per magnetic atom below parallel spins. Relaxing this order promised next to no gain, so its structure is the one to which the parallel start relaxed. Most of the moment lies outside the spheres of the atoms that count as magnetic, so these energies aren't couplings between those atoms' spins. The list leaves out the starts that lost their opposed spins, or that were compared only on other k-points, and some higher states. In the list, the state at 0 is a metal. The atoms that count as magnetic here are half of the Rb."]}}